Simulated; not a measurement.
{"formula": "HfTiRh2", "space_group": "P4/mmm", "property": "relaxed structure and formation energy", "method": {"name": "r²SCAN", "program": "dft", "known_error": "On alloys and other crystals with few anions or none in our tests, it missed measured formation enthalpies by 0.05 eV per atom and volumes by 1.5% on average. Its competing phases and elements may have used any of our builds. Put on one zero, their energies agreed within 0.13 meV per atom in nine of ten, but about one magnetic run in fifty ended in another state."}, "notes": ["A learned potential took the relaxation's first steps, and DFT finished it. No distortion of lower symmetry was looked for, except any that an order of spins or orbitals brings, so the crystal may be unstable against one.", "The values with spin–orbit coupling rest on a further run, with no atom moved and the spins started along c. All the others leave it out.", "The hull is built from a list of measured and predicted phases of these elements, in the same method. Most of those were relaxed by a learned potential and then loosely by DFT, which in a few left the potential's cell as it was.", "In our tests the cohesive energies of 22 transition metals missed by 0.4 eV per atom on average, and a compound carries its elements' errors in proportion.", "The states at the Fermi level are averaged over about 0.1 eV.", "The formation energy is relative to hcp Hf, ω-Ti (lower in r²SCAN than its usual form) and fcc Rh.", "Our list of phases has no other structure of this formula, so none was compared."], "caution": "Some of these results are doubtful; see the notes after them.", "structure": {"cell": {"a": 4.307, "c": 3.447}, "sites": [["Hf", "1a", 0, 0, 0], ["Ti", "1c", 0.5, 0.5, 0], ["Rh", "2e", 0, 0.5, 0.5]], "relaxed_in": "r²SCAN", "before_relaxation": {"source": "a calculated one from the Alexandria database", "space_group": "P4/mmm", "cell": {"a": 4.365, "c": 3.412}, "sites": [["Hf", "1a", 0, 0, 0], ["Ti", "1c", 0.5, 0.5, 0], ["Rh", "2e", 0, 0.5, 0.5]]}}, "values": {"formation_energy_eV_per_atom": -0.81, "energy_above_hull_meV_per_atom": 82, "cohesive_energy_eV_per_atom": 6.29, "band_gap_eV": 0.0, "states_at_fermi_level_per_eV_per_atom": 1.15, "unenhanced_sommerfeld_coefficient_mJ_per_K2_per_mol_of_atoms": 2.71, "density_g_per_cm3": 11.22, "volume_Å3_per_atom": 15.99, "magnetic_order": "ferromagnetic", "kind_of_order_is_decided_in_this_method": false, "formation_energy_with_spin_orbit_eV_per_atom": -0.814, "band_gap_with_spin_orbit_eV": 0.0, "dimensions_of_bonding": 3, "is_polar": false, "nearest_neighbours_Å": {"Hf–Rh": 2.76, "Ti–Rh": 2.76}, "neighbours": {"Hf": "8 Rh at 2.76 Å, 4 Ti at 3.05 Å and 2 Hf at 3.45 Å", "Ti": "8 Rh at 2.76 Å, 4 Hf at 3.05 Å and 2 Ti at 3.45 Å", "Rh": "4 Hf at 2.76 Å, 4 Ti at 2.76 Å and 4 Rh at 3.05 Å"}, "lowest_mixture_of_other_formulas": [{"formula": "Hf2TiRh3", "space_group": "Immm", "share_of_atoms": 0.75, "formation_energy_eV_per_atom": -0.917, "structure_is_by_analogy": true}, {"formula": "TiRh", "space_group": "Cmcm", "share_of_atoms": 0.25, "formation_energy_eV_per_atom": -0.814, "structure_is_by_analogy": true}], "energy_above_that_mixture_meV_per_atom": 82}, "notes_on_the_results": {"notes": ["Another state ties with parallel spins, which are shown by convention.", "The magnetic order is undecided, since the lowest states are too close to rank with confidence. DFT often gives a metal weak moments that the real one lacks, so this one's may not be real.", "Its states at the Fermi level have no value with spin–orbit coupling, since the ground state and the further runs with it and without it don't all have the same net moment, which may or may not be the coupling's doing."]}, "run_times": {"relaxation_and_ground_state": ["The learned potential PET-MAD, first guess at the structure, which DFT may not use (4 atoms): 15 s on 4 vCPUs (AMD EPYC).", "r²SCAN single point, 11 runs: from 6 s (4 atoms, 128 k-points, spin-polarised) to 64 s (8 atoms, 250 k-points, spin-polarised, light settings) on 4 vCPUs, summing to 3.5 min.", "r²SCAN single point, 2 runs (8 atoms, 1,690 k-points, spin-polarised): 22 to 41 s each on 16 vCPUs (AMD EPYC).", "r²SCAN relaxation (4 atoms, 588 k-points, spin-polarised, 9 steps): 34 s on 4 vCPUs (AMD EPYC).", "r²SCAN relaxation, 5 runs (spin-polarised): from 27 s (4 atoms, 3,146 k-points, 6 steps) to 51 s (8 atoms, 1,690 k-points, 6 steps) on 16 vCPUs (AMD EPYC), summing to 2.9 min.", "r²SCAN single point with band energies (4 atoms, 3,380 k-points, bands at 312 k-points, spin-polarised): 17 s on 16 vCPUs (AMD EPYC).", "r²SCAN single point with density of states, 2 runs (4 atoms, 2,662 k-points, spin-polarised): 16 to 19 s each on 16 vCPUs (AMD EPYC).", "r²SCAN+SOC single point with density of states (4 atoms, 2,662 k-points): 38 s on 16 vCPUs (AMD EPYC).", "Together these used 1.7 vCPU-hours."]}}